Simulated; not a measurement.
{"formula": "IrInGa", "space_group": "P-62m", "property": "Bader charges", "method": {"name": "r²SCAN, with Bader's analysis of the density", "program": "our DFT code", "known_error": "In our tests on over 100 crystals, our DFT code's and VASP's mean charges of an element differed by 0.01 e in the median, and by about 0.3 e at most, in perchlorates, where our DFT code's match a calculation with all the electrons."}, "notes": ["Sites are numbered by element in the order of the structure's list, and are given only where an element's atoms differ by 0.05 e or more.", "A Bader charge is not an oxidation state: in a salt it's usually smaller, and in an alloy it also counts how the atoms share the space.", "Our own script averages the atoms' charges, and gives any maximum of the density on a bond between two like atoms of a non-metal or metalloid to those atoms.", "Electrons between the atoms, as in an electride, count as an atom's unless the density has a maximum there.", "The values leave out spin–orbit coupling."], "values": {"mean_charges_e": {"Ir": -1.3, "In": 0.76, "Ga": 0.54}, "charges_of_unlike_sites_e": {"Ir1": -1.43, "Ir2": -1.24}, "mean_basin_volumes_Å3": {"Ir": 22.2, "In": 16.2, "Ga": 13.3}}, "structure": {"cell": {"a": 6.989, "c": 3.663}, "sites": [["Ir", "1a", 0, 0, 0], ["Ir", "2d", "1/3", "2/3", 0.5], ["In", "3f", 0.3948, 0, 0], ["Ga", "3g", 0.7383, 0, 0.5]], "relaxed_in": "r²SCAN", "starting_structure": "a calculated one from the Alexandria database"}, "ground_state": {"method": "r²SCAN", "program": "our DFT code", "energy_above_hull_meV_per_atom": 79, "magnetic_order": "none"}, "notes_on_the_results": {"notes": ["The remaining notes are on the crystal's structure and ground state.", "Another structure of this formula, one from Alexandria in space group Pnma, lies 75 meV per atom below the crystal."]}, "run_times": {"this_property": ["Our DFT code, r²SCAN single point with Bader charges (9 atoms, 686 k-points): 56 s on 4 vCPUs (Intel Xeon)."]}}